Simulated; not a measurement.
{"formula": "Cs2Ca2US6", "space_group": "C2/m", "property": "relaxed structure and formation energy", "method": {"name": "r²SCAN+rVV10", "program": "dft", "known_error": "On compounds of Pa to Cm in our tests, with or without rVV10, it missed over 50 measured formation enthalpies by 0.07 to 0.08 eV per atom and 147 volumes by 2.2% on average. Its competing phases and elements may have used any of our builds. Put on one zero, their energies agreed within 0.13 meV per atom in nine of ten, but about one magnetic run in fifty ended in another state."}, "notes": ["A learned potential took the relaxation's first steps, and DFT finished it. No distortion of lower symmetry was looked for, except any that an order of spins or orbitals brings, so the crystal may be unstable against one.", "The values with spin–orbit coupling rest on a further run, with no atom moved. All the others leave it out. With Pa to Cm we haven't tested the coupling's effect on the formation energy against measurement, and it can differ much between functionals and between programs.", "The hull is built from a list of measured and predicted phases of these elements, in the same method. Most of those were relaxed by a learned potential and then loosely by DFT, which in a few left the potential's cell as it was.", "In our tests the cohesive energies of Th to Cm missed by up to 1 eV per atom.", "A label such as S1 counts that element's sites, in the structure's order.", "The formation energy is relative to bcc Cs, fcc Ca, α-U and orthorhombic S₈.", "Our list of phases has no other structure of this formula, so none was compared.", "Uranium has no stable isotope, so this crystal is radioactive.", "The gap in r²SCAN+rVV10 is typically 20 to 30% too narrow, by our tests.", "With spin–orbit coupling a gap in r²SCAN+rVV10 is usually too narrow, so it needn't be nearer the real one than the gap without."], "structure": {"cell": {"a": 6.991, "b": 12.008, "c": 8.471, "beta": 107.08}, "sites": [["Cs", "4g", 0, 0.1742, 0], ["Ca", "4h", 0, 0.3339, 0.5], ["U", "2c", 0, 0, 0.5], ["S", "4i", 0.2394, 0, 0.3215], ["S", "8j", 0.2159, 0.1523, 0.6796]], "relaxed_in": "r²SCAN+rVV10", "before_relaxation": {"source": "a calculated one from the Alexandria database", "space_group": "C2/m", "cell": {"a": 7.089, "b": 12.131, "c": 8.55, "beta": 106.94}, "sites": [["Cs", "4g", 0, 0.1733, 0], ["Ca", "4h", 0, 0.3342, 0.5], ["U", "2c", 0, 0, 0.5], ["S", "4i", 0.2387, 0, 0.323], ["S", "8j", 0.2133, 0.1521, 0.6773]]}}, "values": {"formation_energy_eV_per_atom": -1.845, "energy_above_hull_meV_per_atom": 35, "cohesive_energy_eV_per_atom": 4.61, "band_gap_eV": 1.33, "gap_is_direct": true, "least_direct_gap_eV": 1.33, "density_g_per_cm3": 3.79, "volume_Å3_per_atom": 30.9, "magnetic_order": "none", "formation_energy_with_spin_orbit_eV_per_atom": -1.862, "band_gap_with_spin_orbit_eV": 1.18, "least_direct_gap_with_spin_orbit_eV": 1.2, "dimensions_of_bonding": 3, "is_polar": false, "nearest_neighbours_Å": {"U–S": 2.56, "Ca–S": 2.82, "Cs–S": 3.45}, "neighbours": {"Cs": "6 S (2 at 3.45, 2 at 3.48 and 2 at 3.53 Å)", "Ca": "6 S (2 at 2.82, 2 at 2.83 and 2 at 2.84 Å) [CaS₆ octahedron, angles 79 to 97°]", "U": "6 S (2 at 2.56 and 4 at 2.57 Å) [US₆ octahedron]", "S1": "1 U at 2.56 Å, 2 Ca at 2.82 Å and 2 Cs at 3.45 Å", "S2": "1 U at 2.57 Å, 2 Ca at 2.83 and 2.84 Å and 2 Cs at 3.48 and 3.53 Å"}, "shortest_distances_of_other_pairs_Å": {"Cs–Cs": 3.94, "Ca–Ca": 3.99}, "lowest_mixture_of_other_formulas": [{"formula": "Cs4U3S10", "space_group": "I4/mmm", "share_of_atoms": 0.368, "formation_energy_eV_per_atom": -1.594, "structure_is_from": "Alexandria"}, {"formula": "Cs3Ca2US6", "space_group": "C2/m", "share_of_atoms": 0.312, "formation_energy_eV_per_atom": -1.927, "structure_is_from": "Alexandria"}, {"formula": "CaS", "space_group": "Fm-3m", "share_of_atoms": 0.26, "formation_energy_eV_per_atom": -2.485, "structure_is_from": "the Materials Project"}, {"formula": "Cs2S5", "space_group": "P2_12_12_1", "share_of_atoms": 0.061, "formation_energy_eV_per_atom": -0.779, "structure_is_from": "the Materials Project"}], "energy_above_that_mixture_meV_per_atom": 35}, "notes_on_the_results": {"notes": ["Through its 6 S, Ca shares edges with 3 Ca and 3 U. Through its 6 S, U shares edges with 6 Ca. That count leaves out Cs.", "No moments survive from a start with parallel spins.", "The band gap is direct, at the zone-boundary point k = (0, 1, 0). The conduction bands are as low at the zone-boundary point k = (0.5, 0.5, −0.5), to within 0.01 eV. Here k is in the reciprocal axes of the conventional cell."]}, "run_times": {"relaxation_and_ground_state": ["The learned potential PET-OMat, first guess at the structure, which DFT may not use (11 atoms): 7 s on 4 vCPUs (AMD EPYC).", "r²SCAN+rVV10 single point, 2 runs (11 atoms): 12 s (3×3×3 k-mesh) and 19 s (30 k-points, spin-polarised) on 4 vCPUs (Intel Xeon).", "r²SCAN+rVV10 single point (11 atoms, 108 k-points): 14 s on 16 vCPUs (Intel Xeon).", "r²SCAN+rVV10 relaxation (11 atoms, 30 k-points, 6 steps): 44 s on 16 vCPUs (Intel Xeon).", "r²SCAN+rVV10 single point with band energies, 2 runs (11 atoms, 30 k-points): 11 s (bands at 38 k-points) and 37 s (bands at 78 k-points) on 16 vCPUs (Intel Xeon).", "r²SCAN+rVV10+SOC single point with band energies, 2 runs (11 atoms, 3×3×3 k-mesh): 12 s (bands at 9 k-points) and 16 s (with a search for the band edges over many further k-points) on 16 vCPUs (Intel Xeon).", "Together these used 38 vCPU-minutes."]}}